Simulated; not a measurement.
{"material": "Ni2Ta9S6", "space_group": "P-62m (189)", "method": "Plane-wave PAW DFT in our DFT code, on a perfect, fully ordered crystal, which may really be disordered, or stable only at another pressure or temperature. The main method, r²SCAN, relaxed it at 0 K within its space group, and searched its primitive cell for a lower electronic or magnetic state. Its Fermi surface is in r²SCAN, PBEsol, LAK (the meta-GGA of Lebeda, Aschebrock and Kümmel), HSE06 and r²SCAN with spin–orbit coupling, all from that structure and any moments, with no further search. Spin–orbit coupling is left out unless it's named. The interpolated bands were cut into sheets at a row of energies, for a thermal mean at 295 K, and Chambers's formula was summed over the electrons' semiclassical orbits on them, without magnetic breakdown. Except in any section on phonons, the scattering isn't calculated. Every state is assumed to have either the same mean free path λ or the same relaxation time, whose size then cancels from the weak-field Hall coefficient. In PBEsol and r²SCAN with spin–orbit coupling the sheets are the program's coarser ones, since the run with the usual ones failed. The Hall tensors for assumed scattering in r²SCAN, PBEsol, LAK, HSE06 and r²SCAN with spin–orbit coupling, at 295 K, and any bands' parts of them, come instead from further runs, in which our own code summed the weak-field limit of Chambers's formula over the sheets' triangles, with no orbits. Those sheets were cut at the usual accuracy. In LAK that sum took a denser row of energies, since its terms change sharply with energy.", "definitions": "The Hall tensor R is that of E = (R B) × J, and is negative for electrons. Its mean is a third of its trace. The Hall density is 1/|eR|, from that mean, and counts the carriers only for a single round pocket. ρλ is the resistivity times an equal path, and its mean is that of the mean conductivity. The Hall mobility is the size of the mean R over the mean resistivity, so in an anisotropic metal it mixes directions. It's left out where the anisotropy is extreme, or puts it above the mobility for every choice of axes. The ballistic conductance is per area of the named plane. x lies along a, y in the plane of a and b, and z at right angles to both.", "tests": "Our tests, as shares of a Hall tensor's largest component (or of 0.5e-10 m³/C, if that is more), for assumed scattering: in the main method, finer meshes and sheets moved about 4,000 metals' tensors at 0 K by a median 0.3%, about one in 100 by over 10%, and the worst by 56%. Our own sum over the triangles stands in for the orbits where the usual sheets failed, where ρλ differs over tenfold between directions, or where the tensors at 0 and 295 K lie very far apart. In PBEsol, VASP with BoltzTraP2 repeated 131 cells of up to 8 atoms within a median 2.5% for equal paths and 5% for equal times, though a tenth were over about 20% off, and the worst 73%. The finer settings moved the mean transverse magnetoresistance at 100 T nm by a median 0.3% of itself and up to 20%, where it's over 0.001%. HSE06's k-mesh is twice as coarse as the others', and neither it nor the phonons' meshes were tested.", "lab_check": "Our Hall coefficients missed their lab check, which was fixed beforehand for equal paths. In 15 nonmagnetic compounds at room temperature, two of them silicides and none an aluminide, the main method's differed from the measured ones by a median 59%, with one sign wrong, and 5 of 14 elements' signs were wrong too. For equal times the compounds' differed by 57%, with no sign wrong. With the phonons' own scattering they differed by 39%, with no sign wrong, in the 14 that gave a value. Most of the measurements are of films or were read off figures, and three doubtful ones were left out. Other studies of three of our worst misses, which we looked for only afterwards, differ from those used by up to tenfold and lie nearer to ours, so these figures may overstate our errors up to twofold.", "doubts": ["Some of these results are doubtful; see the notes after them."], "with_the_phonons'_scattering": "Its phonons weren't calculated, so its stability is unchecked too.", "Hall_coefficient_at_295_K_for_assumed_scattering_1e-10_m3_C": {"r²SCAN": {"equal_mean_free_paths": {"field along a": -6.92, "field along c": -17.7, "mean": -10.5}, "equal_relaxation_times": {"field along a": -3.59, "field along c": -41.5, "mean": -16.2}}, "PBEsol": {"equal_mean_free_paths": {"field along a": -2.3, "field along c": 18.9, "mean": 4.76}, "equal_relaxation_times": {"field along a": 0.602, "mean": 12.2}}, "LAK": {"equal_mean_free_paths": {"field along a": -9.32, "field along c": -8.83, "mean": -9.16}, "equal_relaxation_times": {"field along a": -5.13, "field along c": -28.2, "mean": -12.8}}, "HSE06": {"equal_mean_free_paths": {"field along a": -9.15, "field along c": 54.9, "mean": 12.2}, "equal_relaxation_times": {"field along a": 0.823, "field along c": 153.0, "mean": 51.6}}, "r²SCAN with spin–orbit coupling": {"equal_mean_free_paths": {"field along a": -4.94, "field along c": -63.8, "mean": -24.5}, "equal_relaxation_times": {"field along a": -3.36, "field along c": -87.3, "mean": -31.3}}}, "its_mean_for_equal_paths": {"sign": "The methods disagree on its sign.", "range_across_methods_1e-10_m3_C": 36.7, "as_percent_of_their_mean_size": 300.0}, "from_that_mean": {"r²SCAN": {"sign": "as of electrons", "Hall_density_1e22_per_cm3": 0.593, "Hall_density_per_atom": 0.105, "Hall_mobility_for_each_nm_of_path_cm2_V_s": 2.0}, "PBEsol": {"sign": "as of holes", "Hall_density_1e22_per_cm3": 1.31, "Hall_density_per_atom": 0.233, "Hall_mobility_for_each_nm_of_path_cm2_V_s": 0.937}, "LAK": {"sign": "as of electrons", "Hall_density_1e22_per_cm3": 0.681, "Hall_density_per_atom": 0.121, "Hall_mobility_for_each_nm_of_path_cm2_V_s": 1.71}, "HSE06": {"sign": "as of holes", "Hall_density_1e22_per_cm3": 0.512, "Hall_density_per_atom": 0.0909, "Hall_mobility_for_each_nm_of_path_cm2_V_s": 2.33}, "r²SCAN with spin–orbit coupling": {"sign": "as of electrons", "Hall_density_1e22_per_cm3": 0.254, "Hall_density_per_atom": 0.0452}}, "by_band_in_r²SCAN_for_equal_paths": {"about": "The bands near the Fermi level, upwards in energy, but for those with next to no part. Two that a screw axis sticks together on a face of the zone count as one.", "bands": [{"percent_of_the_conductivity": 0.8, "part_of_the_mean_Hall_coefficient_1e-10_m3_C": 7.18}, {"percent_of_the_conductivity": 1.5, "part_of_the_mean_Hall_coefficient_1e-10_m3_C": 8.46}, {"percent_of_the_conductivity": 56.3, "part_of_the_mean_Hall_coefficient_1e-10_m3_C": -0.243}, {"percent_of_the_conductivity": 40.8, "part_of_the_mean_Hall_coefficient_1e-10_m3_C": -22.4}, {"percent_of_the_conductivity": 0.6, "part_of_the_mean_Hall_coefficient_1e-10_m3_C": -3.51}, {"percent_of_the_conductivity": 0.0, "part_of_the_mean_Hall_coefficient_1e-10_m3_C": -0.026}]}, "magnetoresistance": {"about": "The rise of the resistivity in a field, in % and to no finer than 0.001, for equal paths. It depends only on the field times the path. A mean is over fields and currents along x, y and z. These values have no lab check.", "transverse_mean": {"r²SCAN": {"100 T nm": 3.1, "1000 T nm": 66.0}, "PBEsol": {"100 T nm": 3.8, "1000 T nm": 85.0}, "LAK": {"100 T nm": 3.2, "1000 T nm": 69.0}, "HSE06": {"100 T nm": 3.0, "1000 T nm": 73.0}, "r²SCAN with spin–orbit coupling": {"100 T nm": 3.8, "1000 T nm": 64.0}}, "longitudinal_mean": {"r²SCAN": {"100 T nm": 1.2, "1000 T nm": 16.0}, "PBEsol": {"100 T nm": 1.4, "1000 T nm": 18.0}, "LAK": {"100 T nm": 1.3, "1000 T nm": 16.0}, "HSE06": {"100 T nm": 0.94, "1000 T nm": 13.0}, "r²SCAN with spin–orbit coupling": {"100 T nm": 1.6, "1000 T nm": 16.0}}, "in_r²SCAN_at_100_T_nm": {"field along x": {"current along x": 1.8, "current along y": 4.8, "current along z": 0.92}, "field along y": {"current along x": 4.8, "current along y": 1.8, "current along z": 0.92}, "field along z": {"current along x": 3.7, "current along y": 3.7, "current along z": 0.14}}}, "Fermi_surface": {"r²SCAN": {"rho_lambda_1e-16_ohm_m2": {"along a": 139.0, "along c": 23.5, "mean": 52.8}, "mean_speed_1e5_m_s": 2.11, "ballistic_conductance_1e15_S_m2": {"(0001)": 0.232, "(10-10)": 0.0685, "(11-20)": 0.0689, "(10-11)": 0.22}}, "PBEsol": {"rho_lambda_1e-16_ohm_m2": {"along a": 145.0, "along c": 22.1, "mean": 50.8}, "mean_speed_1e5_m_s": 2.05, "ballistic_conductance_1e15_S_m2": {"(0001)": 0.246, "(10-10)": 0.0683, "(11-20)": 0.0687, "(10-11)": 0.233}}, "LAK": {"rho_lambda_1e-16_ohm_m2": {"along a": 143.0, "along c": 23.9, "mean": 53.7}, "mean_speed_1e5_m_s": 2.15, "ballistic_conductance_1e15_S_m2": {"(0001)": 0.228, "(10-10)": 0.0675, "(11-20)": 0.0683, "(10-11)": 0.217}}, "HSE06": {"rho_lambda_1e-16_ohm_m2": {"along a": 142.0, "along c": 23.1, "mean": 52.3}, "mean_speed_1e5_m_s": 2.85, "ballistic_conductance_1e15_S_m2": {"(0001)": 0.234, "(10-10)": 0.0662, "(11-20)": 0.0672, "(10-11)": 0.223}}, "r²SCAN with spin–orbit coupling": {"rho_lambda_1e-16_ohm_m2": {"along a": 147.0, "along c": 24.3, "mean": 54.8}, "mean_speed_1e5_m_s": 1.97, "ballistic_conductance_1e15_S_m2": {"(0001)": 0.226, "(10-10)": 0.0665, "(11-20)": 0.0669, "(10-11)": 0.213}}}, "at_0_K": {"Hall_coefficient_1e-10_m3_C": {"r²SCAN": {"equal_mean_free_paths": {"field along a": -18.0, "field along c": -33.8, "mean": -23.2}, "equal_relaxation_times": {"field along a": -12.5, "field along c": -115.0, "mean": -46.7}}, "PBEsol": {"equal_mean_free_paths": {"field along a": -10.4, "field along c": 73.4, "mean": 17.6}, "equal_relaxation_times": {"field along a": -6.14, "mean": -5.07}}, "LAK": {"equal_mean_free_paths": {"field along a": -22.4, "field along c": -44.9, "mean": -29.9}, "equal_relaxation_times": {"field along a": -14.0, "field along c": -105.0, "mean": -44.2}}, "HSE06": {"equal_mean_free_paths": {"field along a": -17.6, "field along c": 110.0, "mean": 24.9}, "equal_relaxation_times": {"field along a": -2.71, "field along c": 236.0, "mean": 76.7}}, "r²SCAN with spin–orbit coupling": {"equal_mean_free_paths": {"field along a": -22.6, "field along c": -107.0, "mean": -50.8}, "equal_relaxation_times": {"field along a": -10.2, "field along c": -126.0, "mean": -48.7}}}, "largest_change_of_a_component_with_finer_meshes_and_sheets_in_r²SCAN": {"equal_mean_free_paths": {"1e-10_m3_C": 0.25, "percent_of_the_largest_component": 0.7}, "equal_relaxation_times": {"1e-10_m3_C": 0.32, "percent_of_the_largest_component": 0.3}}}, "copper_calculated_likewise": {"Hall_coefficient_at_295_K_1e-10_m3_C": {"with_the_phonons'_scattering": {"r²SCAN": -0.399, "PBEsol": -0.389, "RPBE": -0.477}, "equal_mean_free_paths": {"r²SCAN": -0.357, "PBEsol": -0.358, "LAK": -0.35, "HSE06": -0.375}, "equal_relaxation_times": {"r²SCAN": -0.452, "PBEsol": -0.453, "LAK": -0.444, "HSE06": -0.472}}, "transverse_magnetoresistance_at_100_T_nm_percent": {"r²SCAN": 0.027, "PBEsol": 0.027, "LAK": 0.027, "HSE06": 0.028}}, "structure_in_r²SCAN": {"conventional_cell": {"lengths_A": [10.1438, 10.1438, 3.3875], "angles_deg": [90.0, 90.0, 120.0]}, "primitive_vectors_A": [[10.1438, 0.0, 0.0], [-5.0719, 8.7848, 0.0], [0.0, 0.0, 3.3875]], "fractional_sites": [["Ni", 0.3333, 0.6667, 0.0], ["Ni", 0.6667, 0.3333, 0.0], ["Ta", 0.4539, 0.0, 0.0], ["Ta", 0.0, 0.4539, 0.0], ["Ta", 0.5461, 0.5461, 0.0], ["Ta", 0.1986, 0.7368, 0.5], ["Ta", 0.2632, 0.4617, 0.5], ["Ta", 0.5383, 0.8014, 0.5], ["Ta", 0.7368, 0.1986, 0.5], ["Ta", 0.4617, 0.2632, 0.5], ["Ta", 0.8014, 0.5383, 0.5], ["S", 0.7037, 0.0, 0.0], ["S", 0.0, 0.7037, 0.0], ["S", 0.2963, 0.2963, 0.0], ["S", 0.2713, 0.0, 0.5], ["S", 0.0, 0.2713, 0.5], ["S", 0.7287, 0.7287, 0.5]]}, "notes_on_the_results": {"doubts": ["In HSE06 the program warned of a possible lower state, with a gap or unpaired spins, though true metals can get that warning too. None was searched for.", "In r²SCAN its ρλ differs 5.9-fold between directions, so a polycrystal's Hall coefficient can lie far from this mean.", "In r²SCAN the Hall tensor's terms change sharply with energy, which our row of energies may not resolve, so at 295 K it may be 10% off or more."]}, "run_times": ["r²SCAN relaxation of the crystal, with a search for lower electronic states, in our DFT code (17 atoms): 585 s on 32 vCPUs (AMD EPYC 9755).", "r²SCAN Fermi sheets at 295 K, with their orbits in a magnetic field, in our DFT code (17 atoms): 1,002 s on 16 vCPUs (Intel Xeon).", "r²SCAN Fermi sheets at 0 K, with their orbits in a magnetic field, in our DFT code, 2 runs (17 atoms): 113 to 139 s each on 16 vCPUs (AMD EPYC, AMD EPYC 9755).", "PBEsol Fermi sheets at 295 K, with their orbits in a magnetic field, in our DFT code, in which at least one calculation stopped for want of memory: 177 s on 16 vCPUs (Intel Xeon).", "PBEsol Fermi sheets at 295 K, with their orbits in a magnetic field, in our DFT code (17 atoms): 67 s on 16 vCPUs (Intel Xeon).", "PBEsol Fermi sheets at 0 K, with their orbits in a magnetic field, in our DFT code (17 atoms): 52 s on 16 vCPUs (AMD EPYC).", "LAK Fermi sheets at 295 K, with their orbits in a magnetic field, in our DFT code (17 atoms): 241 s on 16 vCPUs (Intel Xeon).", "LAK Fermi sheets at 0 K, with their orbits in a magnetic field, in our DFT code (17 atoms): 87 s on 16 vCPUs (Intel Xeon).", "HSE06 Fermi sheets at 295 K, with their orbits in a magnetic field, in our DFT code (17 atoms): 850 s on 16 vCPUs (Intel Xeon).", "HSE06 Fermi sheets at 0 K, with their orbits in a magnetic field, in our DFT code (17 atoms): 207 s on 16 vCPUs (AMD EPYC).", "r²SCAN with spin–orbit coupling Fermi sheets at 295 K, with their orbits in a magnetic field, in our DFT code, in which at least one calculation stopped for want of memory: 1,179 s on 16 vCPUs (Intel Xeon).", "r²SCAN with spin–orbit coupling Fermi sheets at 295 K, with their orbits in a magnetic field, in our DFT code (17 atoms): 223 s on 16 vCPUs (AMD EPYC).", "r²SCAN with spin–orbit coupling Fermi sheets at 0 K, with their orbits in a magnetic field, in our DFT code (17 atoms): 291 s on 16 vCPUs (AMD EPYC).", "r²SCAN Fermi sheets at 295 K, for the sum over their triangles, in our DFT code (17 atoms): 240 s on 16 vCPUs (AMD EPYC).", "PBEsol Fermi sheets at 295 K, for the sum over their triangles, in our DFT code (17 atoms): 315 s on 16 vCPUs (AMD EPYC).", "LAK Fermi sheets at 295 K, for the sum over their triangles, in our DFT code, 2 runs (17 atoms): 204 to 412 s each on 16 vCPUs (AMD EPYC).", "HSE06 Fermi sheets at 295 K, for the sum over their triangles, in our DFT code (17 atoms): 1,201 s on 16 vCPUs (AMD EPYC).", "r²SCAN with spin–orbit coupling Fermi sheets at 295 K, for the sum over their triangles, in our DFT code, in which at least one calculation stopped for want of memory: 423 s on 16 vCPUs (Intel Xeon).", "r²SCAN with spin–orbit coupling Fermi sheets at 295 K, for the sum over their triangles, in our DFT code (17 atoms): 1,207 s on 32 vCPUs (Intel Xeon)."]}